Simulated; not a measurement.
{"series": "Exchange of Et in SnEt4 with a co-reactant, in the gas", "what_changes": "the co-reactant", "about": "These values are gathered from the members' own records, and the series may have further members that aren't given here. A pair of members is compared in the methods that have both. The methods disagree on it if two put it in opposite orders, each by more than any stated margin, and it's otherwise too close to tell if one is within that margin. Signs are counted likewise. A percentage is null where the mean size is within the margin. Agreement between methods doesn't show that they're right.", "quantities": [{"quantity": "the reaction's enthalpy at 298 K, in kJ/mol", "methods_and_checks": ["Single points, in Gaussian bases, on PBE0-D3(BJ) structures, with shared vibrational and spin–orbit terms. CCSD(T) is in a triple-zeta basis, with MP2's correction to quadruple zeta. A member may never have been made. The check that follows covers only the members that are marked as within it. On 30 measured exchange enthalpies (nearly all the mean, per ligand, of replacing all of a centre's halides, methyls or hydrides with HF or water), ωB97M-V is off by a mean of 5 kJ/mol (11%), and passes the marks that were set beforehand."], "members": [{"member": "HF, which leaves F on the centre and gives H–Et", "ωB97M-V": -103.8, "PBE0-D3(BJ)": -98.7, "r²SCAN-D4": -115.4, "ωB97M(2)": -103.6, "CCSD(T)": -95.1}, {"member": "NH3, which leaves NH2 on the centre and gives H–Et", "ωB97M-V": -23.3, "PBE0-D3(BJ)": -21.3, "r²SCAN-D4": -27.6, "ωB97M(2)": -24.5, "CCSD(T)": -22.6}, {"member": "H2O, which leaves OH on the centre and gives H–Et", "ωB97M-V": -53.8, "PBE0-D3(BJ)": -50.0, "r²SCAN-D4": -62.3, "ωB97M(2)": -55.6, "CCSD(T)": -50.7}, {"member": "H2S, which leaves SH on the centre and gives H–Et", "ωB97M-V": -94.3, "PBE0-D3(BJ)": -99.5, "r²SCAN-D4": -102.0, "ωB97M(2)": -95.8, "CCSD(T)": -92.6}], "agreement": {"margin": 4.0, "all methods": {"on_each_member's_sign": {"agree": 4, "disagree": 0}, "on_each_pair's_order": {"agree": 5, "disagree": 0, "too_close_to_tell": 1}}, "PBE0-D3(BJ) against ωB97M-V": {"on_each_member's_sign": {"agree": 4, "disagree": 0}, "on_each_pair's_order": {"agree": 5, "disagree": 0, "too_close_to_tell": 1}, "mean_difference": 1.42, "mean_absolute_difference_as_percent_of_the_mean_size": 5.9, "mean_absolute_difference_in_changes_between_members_as_percent_of_their_mean_size": 11.6}, "r²SCAN-D4 against ωB97M-V": {"on_each_member's_sign": {"agree": 4, "disagree": 0}, "on_each_pair's_order": {"agree": 6, "disagree": 0}, "mean_difference": -8.03, "mean_absolute_difference_as_percent_of_the_mean_size": 11.7, "mean_absolute_difference_in_changes_between_members_as_percent_of_their_mean_size": 8.0}, "ωB97M(2) against ωB97M-V": {"on_each_member's_sign": {"agree": 4, "disagree": 0}, "on_each_pair's_order": {"agree": 6, "disagree": 0}, "mean_difference": -1.08, "mean_absolute_difference_as_percent_of_the_mean_size": 1.7, "mean_absolute_difference_in_changes_between_members_as_percent_of_their_mean_size": 2.2}, "CCSD(T) against ωB97M-V": {"on_each_member's_sign": {"agree": 4, "disagree": 0}, "on_each_pair's_order": {"agree": 5, "disagree": 0, "too_close_to_tell": 1}, "mean_difference": 3.55, "mean_absolute_difference_as_percent_of_the_mean_size": 5.2, "mean_absolute_difference_in_changes_between_members_as_percent_of_their_mean_size": 9.0}}}, {"quantity": "the saddle point's enthalpy over the separate reactants at 298 K, in kJ/mol", "methods_and_checks": ["Single points, in Gaussian bases, on PBE0-D3(BJ) structures, with shared vibrational and spin–orbit terms. CCSD(T) is in a triple-zeta basis, with MP2's correction to quadruple zeta. A member may never have been made. The check that follows covers only the members that are marked as within it. A check on 9 measured activation energies (of β-hydride elimination from alkyls of B, Al and Ga, and of the decay of SiH4, Si2H6 and GeH4) missed its marks, as only 5 gave a saddle in PBE0. With ωB97M-V added for such saddles, 9 of the same cases give one, and ωB97M-V is off by a mean of 10 kJ/mol (6.3%), and most on Si2H6, whose saddle lies under its products. Its changes between like molecules are 83% off, and too few are clear for a verdict. Any complex of the two reactants isn't calculated here. Where a Lewis acid meets a base such as NH3 or H2O, the barrier from their complex can be higher by 100 kJ/mol or more."], "members": [{"member": "HF, which leaves F on the centre and gives H–Et", "ωB97M-V": 80.0, "PBE0-D3(BJ)": 75.2, "r²SCAN-D4": 57.4, "ωB97M(2)": 86.8, "CCSD(T)": 93.8}, {"member": "NH3, which leaves NH2 on the centre and gives H–Et", "ωB97M-V": 170.8, "PBE0-D3(BJ)": 158.4, "r²SCAN-D4": 150.0, "ωB97M(2)": 175.2, "CCSD(T)": 175.2}, {"member": "H2O, which leaves OH on the centre and gives H–Et", "ωB97M-V": 137.0, "PBE0-D3(BJ)": 129.0, "r²SCAN-D4": 113.6, "ωB97M(2)": 141.8, "CCSD(T)": 145.0}, {"member": "H2S, which leaves SH on the centre and gives H–Et", "ωB97M-V": 137.7, "PBE0-D3(BJ)": 117.7, "r²SCAN-D4": 110.3, "ωB97M(2)": 142.6, "CCSD(T)": 141.8}], "agreement": {"margin": 4.0, "all methods": {"on_each_member's_sign": {"agree": 4, "disagree": 0}, "on_each_pair's_order": {"agree": 5, "disagree": 0, "too_close_to_tell": 1}}, "PBE0-D3(BJ) against ωB97M-V": {"on_each_member's_sign": {"agree": 4, "disagree": 0}, "on_each_pair's_order": {"agree": 5, "disagree": 0, "too_close_to_tell": 1}, "mean_difference": -11.3, "mean_absolute_difference_as_percent_of_the_mean_size": 8.6, "mean_absolute_difference_in_changes_between_members_as_percent_of_their_mean_size": 18.3}, "r²SCAN-D4 against ωB97M-V": {"on_each_member's_sign": {"agree": 4, "disagree": 0}, "on_each_pair's_order": {"agree": 5, "disagree": 0, "too_close_to_tell": 1}, "mean_difference": -23.6, "mean_absolute_difference_as_percent_of_the_mean_size": 17.9, "mean_absolute_difference_in_changes_between_members_as_percent_of_their_mean_size": 7.5}, "ωB97M(2) against ωB97M-V": {"on_each_member's_sign": {"agree": 4, "disagree": 0}, "on_each_pair's_order": {"agree": 5, "disagree": 0, "too_close_to_tell": 1}, "mean_difference": 5.22, "mean_absolute_difference_as_percent_of_the_mean_size": 4.0, "mean_absolute_difference_in_changes_between_members_as_percent_of_their_mean_size": 2.7}, "CCSD(T) against ωB97M-V": {"on_each_member's_sign": {"agree": 4, "disagree": 0}, "on_each_pair's_order": {"agree": 5, "disagree": 0, "too_close_to_tell": 1}, "mean_difference": 7.57, "mean_absolute_difference_as_percent_of_the_mean_size": 5.8, "mean_absolute_difference_in_changes_between_members_as_percent_of_their_mean_size": 12.0}}}]}